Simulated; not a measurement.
{"formula": "MgZnTe2", "space_group": "P-4m2", "property": "band gap", "method": {"name": "HSE06, without phonons or spin–orbit coupling, but for the values that name the coupling", "program": "dft", "known_error": "In our tests on 150 semiconductors to which it gave 1 to 4 eV, HSE06 missed the measured gap by 0.3 eV on average, and was up to about 1 eV too narrow in ionic ones."}, "notes": ["The change that spin–orbit coupling makes to the gap is from HSE06 made self-consistent with it.", "In our tests on 16 gaps under 4 eV, HSE06 with the coupling was 0.2 eV narrower than measured on average, and it can be 1 eV narrower in an ionic crystal."], "caution": "The crystal's structure or ground state is in some doubt; see the notes after the results.", "values": {"band_gap_eV": 2.55, "gap_type": "direct", "valence_top_at": "Γ", "conduction_bottom_at": "Γ", "least_direct_gap_eV": 2.55, "band_gap_with_spin_orbit_eV": 2.25, "least_direct_gap_with_spin_orbit_eV": 2.25}, "structure": {"cell": {"a": 4.409, "c": 6.319}, "sites": [["Mg", "1a", 0, 0, 0], ["Zn", "1c", 0.5, 0.5, 0.5], ["Te", "2g", 0, 0.5, 0.2651]], "relaxed_in": "r²SCAN+rVV10", "starting_structure": "a calculated one, made by putting other elements into a structure from the Materials Project or the Crystallography Open Database and relaxing it with the learned potential PET-OMat"}, "ground_state": {"method": "r²SCAN+rVV10", "program": "dft", "energy_above_hull_meV_per_atom": 21, "band_gap_eV": 2.11, "band_gap_with_spin_orbit_eV": 1.85, "magnetic_order": "none"}, "notes_on_the_results": {"notes": ["The remaining notes are on the crystal's structure and ground state.", "Another structure of this formula, one from Alexandria in space group I-42d, lies 6 meV per atom below the crystal."]}, "run_times": {"this_property": ["HSE06 single point with band energies (4 atoms, 72 k-points, bands at 2 k-points): 8 s on 16 vCPUs (AMD EPYC).", "HSE06 single point (4 atoms, 32 k-points): 4 s on 16 vCPUs (AMD EPYC).", "HSE06+SOC single point (4 atoms, 32 k-points): 27 s on 16 vCPUs (AMD EPYC).", "Together these used 10 vCPU-minutes."]}}